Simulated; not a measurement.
{"formula": "In2NpO6", "space_group": "P4_2/mnm", "property": "relaxed structure and formation energy", "method": {"name": "r²SCAN+U (U = 1 eV on Np)", "program": "dft", "known_error": "On 18 oxides and halides of Np and Pu in our tests, each left out of the fit of its elements' energies, it missed measured formation enthalpies by 0.04 eV per atom on average, but, partly against estimated enthalpies, it put some halides 0.05 to 0.27 too low."}, "notes": ["A learned potential took the relaxation's first steps, and DFT finished it. No distortion of lower symmetry was looked for, except any that an order of spins or orbitals brings, so the crystal may be unstable against one.", "The values with spin–orbit coupling rest on a further run, with no atom moved and the spins started along c. All the others leave it out.", "The hull is built from a list of measured and predicted phases of these elements, in the same method. Most of those were relaxed by a learned potential and then loosely by DFT, which in a few left the potential's cell as it was.", "The energies of the metals with a U, and of O₂, F₂ and Cl₂, each have a shift that is fitted to measured formation enthalpies.", "A label such as O1 counts that element's sites, in the structure's order.", "The formation energy is relative to tetragonal In, Np's fitted energy and O₂'s fitted energy.", "Our list of phases has no other structure of this formula, so none was compared.", "The moments on neptunium are the spins alone, without the orbital moment, which opposes the spin and is usually as large or larger. The real moments on neptunium, and their order, may be quite different, or they may vanish.", "Neptunium has no stable isotope, so this crystal is radioactive.", "Its gap is called direct or indirect in the zone of the magnetic cell, which is twice as large as the crystal's primitive cell and folds its bands.", "The formation energy isn't corrected for spin–orbit coupling.", "In our tests on NpO₂ and PuO₂, the gap in r²SCAN+U was 0.9 to 1.4 eV too narrow (against the measured gaps in McCleskey et al., J. Appl. Phys. 113, 013515, 2013).", "With spin–orbit coupling a gap in r²SCAN+U is usually too narrow, so it needn't be nearer the real one than the gap without.", "r²SCAN+U can choose the wrong magnetic order, or give one to a crystal that really has none."], "caution": "Some of these results are doubtful; see the notes after them.", "values": {"formation_energy_eV_per_atom": -2.335, "energy_above_hull_meV_per_atom": 7, "band_gap_eV": 2.33, "gap_is_direct": true, "least_direct_gap_eV": 2.33, "density_g_per_cm3": 7.75, "volume_Å3_per_atom": 13.39, "magnetic_order": "antiferromagnetic", "kind_of_order_is_decided_in_this_method": true, "net_moment_μB_per_formula_unit": 0.0, "band_gap_with_spin_orbit_eV": 2.19, "dimensions_of_bonding": 3, "is_polar": false, "nearest_neighbours_Å": {"Np–O": 2.07, "In–O": 2.14}, "neighbours": {"In": "6 O (2 at 2.14, 2 at 2.17 and 2 at 2.19 Å) [InO₆ octahedron, angles 76 to 101°]", "Np": "6 O (2 at 2.07 and 4 at 2.08 Å) [NpO₆ octahedron, angles 81 to 99°]", "O1": "1 Np at 2.07 Å and 2 In at 2.17 Å", "O2": "1 Np at 2.08 Å and 2 In at 2.14 and 2.19 Å"}, "shortest_distances_of_other_pairs_Å": {"In–In": 3.28, "In–Np": 3.31}, "lowest_mixture_of_other_formulas": [{"formula": "In2O3", "space_group": "Ia-3", "share_of_atoms": 0.556, "formation_energy_eV_per_atom": -1.94, "structure_is_from": "the Materials Project"}, {"formula": "NpO3", "space_group": "I4/mcm", "share_of_atoms": 0.444, "formation_energy_eV_per_atom": -2.846, "structure_is_by_analogy": true}], "energy_above_that_mixture_meV_per_atom": 7}, "structure": {"cell": {"a": 4.934, "c": 9.898}, "sites": [["In", "4e", 0, 0, 0.3342], ["Np", "2a", 0, 0, 0], ["O", "4f", 0.297, 0.297, 0], ["O", "8j", 0.307, 0.307, 0.3401]], "relaxed_in": "r²SCAN+U (U = 1 eV on Np)", "before_relaxation": {"source": "a calculated one from the Alexandria database", "space_group": "P4_2/mnm", "cell": {"a": 5.001, "c": 9.969}, "sites": [["In", "4e", 0, 0, 0.3343], ["Np", "2a", 0, 0, 0], ["O", "4f", 0.2957, 0.2957, 0], ["O", "8j", 0.3076, 0.3076, 0.341]]}}, "notes_on_the_results": {"notes": ["Through its 6 O, In shares edges with 1 In and 1 Np, and corners with 4 In (In–O–In 126°) and 4 Np. Through its 6 O, Np shares edges with 2 In, and corners with 8 In.", "Occupations of the f shells' natural orbitals, out of 1 for each spin, with U = 1 eV on Np: Np, majority 1.00, 0.36 × 2, 0.35, 0.15, 0.13, 0.11 and minority 0.26 × 2, 0.24, 0.14, 0.12, 0.10, 0.01. These 5f orbitals are found without spin–orbit coupling, which would mix them, so the real states are combinations of them.", "The electrons with a U may settle in several states, and this is the lowest that a search found in this cell.", "Its band edges weren't searched for again with spin–orbit coupling, so its gap with that may be too wide."]}, "run_times": {"relaxation_and_ground_state": ["The learned potential PET-OMat, first guess at the structure, which DFT may not use (18 atoms): 10 s on 4 vCPUs (AMD EPYC).", "r²SCAN+U single point, 9 runs: from 15 s (18 atoms, 75 k-points, light settings) to 3.0 min (36 atoms, 12 k-points, spin-polarised, light settings) on 4 vCPUs (Intel Xeon), summing to 10 min.", "r²SCAN+U single point, 6 runs (spin-polarised): from 21 s (36 atoms, 32 k-points, light settings) to 91 s (36 atoms, 96 k-points) on 16 vCPUs (Intel Xeon), summing to 4.2 min.", "r²SCAN+U search for the lowest filling of the orbitals, 2 runs (spin-polarised, light settings): 62 s (36 atoms, 12 k-points) and 2.6 min (18 atoms, 18 k-points) on 4 vCPUs (Intel Xeon).", "r²SCAN+U relaxation (18 atoms, 75 k-points, spin-polarised, 7 steps): 43 s on 16 vCPUs (Intel Xeon).", "r²SCAN+U single point with band energies, 3 runs (36 atoms, spin-polarised): from 30 s (12 k-points, bands at 12 k-points) to 3.6 min (96 k-points, bands at 58 k-points) on 16 vCPUs, summing to 5.7 min.", "r²SCAN+U+SOC single point with band energies (36 atoms, 12 k-points, bands at 12 k-points): 3.4 min on 16 vCPUs (AMD EPYC).", "Together these used 4.7 vCPU-hours."]}}